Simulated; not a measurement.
{"formula": "KClO3", "space_group": "P2_1/m", "property": "relaxed structure and ground state", "method": {"name": "PBE0", "program": "dft", "in_general": "The crystal is relaxed with density functional theory in a plane-wave PAW code, using PBE0, a hybrid functional with a quarter of exact exchange, with spin. DFT starts from a learned potential's guess (PET-MAD or PET-OMat) where that lies near the starting structure, and from the starting structure too where the guess goes far. A few collinear magnetic orders are tried wherever a moment survives, and the relaxation keeps the starting symmetry unless such an order lowers it. All this is at 0 K, for perfectly ordered crystals, without zero-point energy, spin–orbit coupling, a Hubbard U or long-range dispersion forces. Here r²SCAN relaxes each crystal first and searches its magnetic orders. PBE0 then relaxes it again on a coarser k-mesh, and its energy is corrected to the usual mesh by the change that r²SCAN shows between the two. In HSE06, where we tested it, that leaves an error of about 2 meV per atom in an insulator, and up to 20 in a metal. Where both functionals give a crystal no moments and a gap of over 0.15 eV, and r²SCAN shows that the coarser mesh displaces its structure, that is corrected in the same way."}, "structure": {"cell": {"a": 4.69, "b": 5.669, "c": 7.252, "beta": 109.75}, "sites": [["K", "2e", 0.1397, 0.25, 0.2935], ["Cl", "2e", 0.4495, 0.25, 0.8186], ["O", "2e", 0.7839, 0.25, 0.8866], ["O", "4f", 0.3478, 0.0406, 0.6915]], "relaxed_in": "PBE0", "starting_structure": "a measured one from the Crystallography Open Database", "before_relaxation": {"space_group": "P2_1/m", "cell": {"a": 4.63, "b": 5.568, "c": 6.968, "beta": 108.37}, "sites": [["K", "2e", 0.1469, 0.25, 0.2914], ["Cl", "2e", 0.4465, 0.25, 0.8255], ["O", "2e", 0.7844, 0.25, 0.8835], ["O", "4f", 0.3399, 0.0361, 0.6943]]}}, "values": {"volume_Å3_per_atom": 18.15, "density_g_per_cm3": 2.24, "formation_energy_eV_per_atom": -0.699, "band_gap_eV": 8.14, "least_direct_gap_eV": 8.15, "magnetic_order": "none"}, "measured": ["Measured at an unlisted temperature: a = 4.630 Å, b = 5.568 Å, c = 6.968 Å and β = 108.37° (Acta Crystallographica B 37, 913, 1981; COD 2106873). The relaxed volume is 6.5% larger. In the measured cell, the relaxed fractional coordinates put every atom within 0.06 Å of its measured place."], "notes_on_the_results": {"notes": ["Relaxed KClO₃: space group P2_1/m, 10 atoms in the primitive cell, 18.15 Å³ per atom, 2.24 g/cm³", "Neighbours: K has 9 O at 2.85 to 3.19 Å. Cl has 3 O at 1.48 Å. O1 has 1 Cl at 1.48 Å and 3 K (1 at 2.86 and 2 at 3.19 Å). O2 has 1 Cl at 1.48 Å and 3 K (1 at 2.85, 1 at 2.89 and 1 at 2.96 Å).", "Formation energy: −0.699 eV per atom, from bcc K (space group Im-3m), Cl₂ molecules and O₂ molecules.", "Magnetism: no moments.", "r²SCAN had relaxed the crystal to 17.04 Å³ per atom.", "Band gap (PBE0): 8.14 eV, indirect, from the zone-boundary point k = (0.5, 0, −0.5) to a point near k = (0.5, 0.33, −0.5). The least direct gap is 8.15 eV, at a point near k = (0.5, 0.3, −0.5). On this structure r²SCAN's gap is 6.13 eV, and direct. Here k is in the reciprocal axes of the conventional cell."]}, "run_times": {"this_calculation": ["r²SCAN single point, 4 runs (10 atoms): from 3 s (24 k-points) to 7 s (200 k-points) on 4 vCPUs (AMD EPYC), summing to 24 s.", "r²SCAN relaxation (10 atoms, 48 k-points, 7 steps): 11 s on 4 vCPUs (AMD EPYC).", "PBE0 relaxation (10 atoms, 24 k-points, 11 steps): 38 s on 16 vCPUs (AMD EPYC).", "r²SCAN single point with band energies (10 atoms, 48 k-points, bands at 122 k-points): 6 s on 16 vCPUs (Intel Xeon).", "r²SCAN single point with band energies, 2 runs (10 atoms, 48 k-points): 5 s (bands at 39 k-points) and 5 s (bands at 45 k-points) on 4 vCPUs (AMD EPYC).", "PBE0 single point with band energies (10 atoms, 36 k-points, bands at 4 k-points): 8 s on 16 vCPUs (AMD EPYC).", "Together these used 17 vCPU-minutes."]}}